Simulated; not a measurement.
{"formula": "CuAg2Au2Zn", "space_group": "Pmc2_1", "property": "orbital make-up of the electronic states", "method": {"name": "r²SCAN, with Löwdin's projections of the states", "program": "our DFT code", "known_error": "In our tests on 61 crystals, our DFT code and VASP agreed within 0.05 eV on a centre and 1 point on a share nine times in ten, but another choice of orbitals often changes a share by 10 to 60% of itself, and typically moves a centre by 0.1 eV, or by 0.3 for an early metal's d and 0.7 for a metal's p."}, "notes": ["Our DFT code projects the states on free atoms' orbitals, made orthogonal by Löwdin's method, and our own script averages over energy, so counts and shares are approximate.", "A shell's centre is the mean energy of the middle 80% of its filled states, over all its element's atoms, and its marks are the means around their 10% and 90% points. Its count includes its share of the bonds, so a formally empty shell has one too.", "In our tests against measurement (in arXiv:1505.05245 and arXiv:2007.11150), r²SCAN put the d states of Zn and Cd 1.6 to 3.2 eV too high.", "Energies are from the Fermi level, and states are counted down to −12 eV, or −17 for Zn 3d. A shell may have gaps between its marks, so its centre is a mean and needn't be a level. Weight in a distant band can pull a mark far out, and the centre too.", "Densities of states are of both spins, and are converged to about 5%, except beside narrow peaks and in dips. Those at the Fermi level are averaged over about 0.1 eV, so beside a steep edge they take in its tail.", "These states are calculated without spin–orbit coupling, which would split Au 5d."], "caution": "Some of these results are doubtful; see the notes after them.", "structure": {"cell": {"a": 3.927, "b": 8.563, "c": 5.659}, "sites": [["Cu", "2a", 0, -0.0012, 0], ["Ag", "2a", 0, 0.323, 0.4843], ["Ag", "2b", 0.5, 0.4989, 0.7344], ["Au", "2a", 0, 0.3143, 0.9826], ["Au", "2b", 0.5, 0.1362, 0.2515], ["Zn", "2b", 0.5, 0.1665, 0.7464]], "relaxed_in": "r²SCAN", "starting_structure": "a calculated one from the Alexandria database"}, "values": {"filled_shells": {"Cu 3d": {"electrons_per_atom": 9.8, "centre_eV": -2.72, "lower_mark_eV": -4.4, "upper_mark_eV": -2.1}, "Ag 4d": {"electrons_per_atom": 9.9, "centre_eV": -4.91, "lower_mark_eV": -6.4, "upper_mark_eV": -3.4}, "Au 5d": {"electrons_per_atom": 9.8, "centre_eV": -4.84, "lower_mark_eV": -6.6, "upper_mark_eV": -3.0}, "Zn 3d": {"electrons_per_atom": 10.0, "centre_eV": -7.75, "lower_mark_eV": -7.9, "upper_mark_eV": -6.7}}, "states_at_the_fermi_level_per_eV_per_atom": 0.23, "mean_states_per_eV_per_atom_in_ranges_from_the_fermi_level": {"−1.5 to 0 eV": 0.27, "−0.3 to 0 eV": 0.2, "0 to 0.3 eV": 0.24, "0 to 1.5 eV": 0.26}, "shares_at_the_fermi_level_percent": {"Au 5d": 8, "Cu 3d": 6, "Ag 4d": 5, "the rest": 80}, "states_at_the_fermi_level_per_eV_per_atom_of_its_element": {"Cu 3d": 0.079, "Ag 4d": 0.035, "Au 5d": 0.057, "Zn 3d": 0.005}}, "ground_state": {"method": "r²SCAN", "program": "our DFT code", "energy_above_hull_meV_per_atom": 20, "magnetic_order": "none"}, "notes_on_the_results": {"notes": ["Within 1.5 eV of the Fermi level the density of states, per eV and atom and averaged over about 0.1 eV, is highest (0.34) at −0.60 eV. Within 1.5 eV of the Fermi level it is lowest (0.20) at −0.10 eV.", "The rest of the states lies in shells that aren't named, such as most elements' outer s, or in no orbital, as between the atoms. At the Fermi level it is so large that the named shells are a poor description. Most metals' empty p shells aren't projected on, so their neighbours' counts and shares take in part of that weight."]}, "run_times": {"this_property": ["Our DFT code, r²SCAN single point with density of states (12 atoms, 252 k-points, 1,632-point k-mesh for the density of states): 65 s on 16 vCPUs (AMD EPYC)."]}}